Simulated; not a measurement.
{"formula": "Tl2HgSn3Br8", "space_group": "R3m", "property": "electric field gradients and quadrupole couplings", "method": {"name": "r²SCAN+rVV10", "program": "dft", "known_error": "These runs use's own PAW data, which differ from the ground state's."}, "notes": ["The gradients are for atoms at rest. Vzz is the tensor's principal value of largest size. A coupling is the size of eQVzz/h, for the isotope's tabulated quadrupole moment Q (Stone, IAEA, INDC(NDS)-0833, 2021). A site's number counts its element's sites in the structure's order.", "Spin–orbit coupling is left out, which can move the gradients at and beside Tl, Hg and Sn. In our tests it moved some heavy elements' by next to nothing, and Bi's in Bi₂Se₃ by over half.", "We haven't compared a gradient at Tl1, Tl2 and Hg with measurement, so the known error doesn't cover it.", "The remaining notes are on the crystal's structure and ground state.", "Without spin–orbit coupling, the gap in r²SCAN+rVV10 of a halide of Tl or Pb is typically about 10% too narrow.", "With spin–orbit coupling a gap in r²SCAN+rVV10 is usually too narrow, so it needn't be nearer the real one than the gap without."], "structure": {"cell": {"a": 8.393, "c": 26.849}, "sites": [["Tl", "3a", 0, 0, 0], ["Tl", "3a", 0, 0, 0.3495], ["Hg", "3a", 0, 0, 0.6374], ["Sn", "9b", 0.1661, 0.8339, 0.8239], ["Br", "3a", 0, 0, 0.2261], ["Br", "3a", 0, 0, 0.7623], ["Br", "9b", 0.1612, 0.8388, 0.0819], ["Br", "9b", 0.1739, 0.8261, 0.5499]], "relaxed_in": "r²SCAN+rVV10", "starting_structure": "a calculated one from the Alexandria database"}, "values": {"sites": {"Tl1": {"Vzz_1e21_V_per_m2": -10.2, "asymmetry": 0.0}, "Tl2": {"Vzz_1e21_V_per_m2": -7.4, "asymmetry": 0.0}, "Hg": {"Vzz_1e21_V_per_m2": -6.02, "asymmetry": 0.0, "Vzz_axis": "along c (towards a neighbouring Br)", "isotope": "201Hg", "quadrupole_coupling_size_MHz": 56.3, "highest_NQR_line_MHz": 28.2}, "Sn": {"Vzz_1e21_V_per_m2": -4.11, "asymmetry": 0.78}, "Br1": {"Vzz_1e21_V_per_m2": 2.71, "asymmetry": 0.0, "isotope": "79Br", "quadrupole_coupling_size_MHz": 20.2, "highest_NQR_line_MHz": 10.1}, "Br2": {"Vzz_1e21_V_per_m2": 1.07, "asymmetry": 0.0, "isotope": "79Br", "quadrupole_coupling_size_MHz": 7.96, "highest_NQR_line_MHz": 3.98}, "Br3": {"Vzz_1e21_V_per_m2": 8.65, "asymmetry": 0.33, "isotope": "79Br", "quadrupole_coupling_size_MHz": 64.5, "highest_NQR_line_MHz": 32.9}, "Br4": {"Vzz_1e21_V_per_m2": -18.7, "asymmetry": 0.02, "isotope": "79Br", "quadrupole_coupling_size_MHz": 140, "highest_NQR_line_MHz": 69.8}}}, "ground_state": {"method": "r²SCAN+rVV10", "program": "dft", "energy_above_hull_meV_per_atom": 138, "magnetic_order": "none"}, "run_times": {"this_property": ["r²SCAN+rVV10 single point with electric field gradients (14 atoms, 108 k-points): 46 s on 4 vCPUs (Intel Xeon)."]}}